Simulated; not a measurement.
{"formula": "La4Bi2S9", "space_group": "Pnma", "property": "band gap", "method": {"name": "HSE06, without phonons or spin–orbit coupling, but for the values that name the coupling", "program": "dft", "known_error": "In our tests on 150 semiconductors to which it gave 1 to 4 eV, HSE06 missed the measured gap by 0.3 eV on average, and was up to about 1 eV too narrow in ionic ones."}, "notes": ["The change that spin–orbit coupling makes to the gap is from HSE06 made self-consistent with it.", "In our tests on 16 gaps under 4 eV, HSE06 with the coupling was 0.2 eV narrower than measured on average, and it can be 1 eV narrower in an ionic crystal."], "structure": {"cell": {"a": 28.467, "b": 4.025, "c": 12.907}, "sites": [["La", "4c", 0.0509, 0.25, 0.2444], ["La", "4c", 0.1866, 0.25, 0.1124], ["La", "4c", 0.3075, 0.25, 0.9319], ["La", "4c", 0.3206, 0.25, 0.2674], ["Bi", "4c", 0.0606, 0.25, 0.5742], ["Bi", "4c", 0.4344, 0.25, 0.4445], ["S", "4c", 0.1341, 0.25, 0.9013], ["S", "4c", 0.1453, 0.25, 0.322], ["S", "4c", 0.1574, 0.25, 0.598], ["S", "4c", 0.2558, 0.25, 0.7358], ["S", "4c", 0.2687, 0.25, 0.469], ["S", "4c", 0.3881, 0.25, 0.6286], ["S", "4c", 0.4396, 0.25, 0.2115], ["S", "4c", 0.4602, 0.25, 0.9049], ["S", "4c", 0.4987, 0.25, 0.6119]], "relaxed_in": "r²SCAN+rVV10", "starting_structure": "a calculated one from the Materials Project"}, "values": {"band_gap_eV": 1.7, "gap_type": "direct", "valence_top_at": "Γ", "conduction_bottom_at": "Γ", "least_direct_gap_eV": 1.7, "band_gap_with_spin_orbit_eV": 1.65, "least_direct_gap_with_spin_orbit_eV": 1.65}, "ground_state": {"method": "r²SCAN+rVV10", "program": "dft", "energy_above_hull_meV_per_atom": 13, "band_gap_eV": 1.26, "band_gap_with_spin_orbit_eV": 1.23, "magnetic_order": "none"}, "run_times": {"this_property": ["HSE06 single point (60 atoms, 6 k-points): 83 s on 32 vCPUs (AMD EPYC).", "HSE06+SOC single point (60 atoms, 6 k-points): 8.5 min on 32 vCPUs (Intel Xeon).", "Together these used 5.3 vCPU-hours."]}}